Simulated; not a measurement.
{"formula": "AgCuHgSnTe4", "space_group": "I-4", "property": "surface energy and work function", "of": {"face": "(1 0 1)", "terminations": ["half a plane of Hg, with Te at 0.74 Å beneath it as cut", "half a plane of Hg, with Te at 0.58 Å beneath it as cut"]}, "method": {"name": "r²SCAN+rVV10 on a slab", "program": "dft", "known_error": "In our r²SCAN tests, work functions were 0.2 eV too low on average and up to 0.7 (37 faces of 16 crystals), and five elements' mean surface energies within 21% of measurement; compounds' are untested."}, "notes": ["The surface stress is rough: in our test on one face of a metal, it went from 0.8 to 1.9 N/m with the mesh and the thickness.", "The cut leaves half of one plane on each side, and a face that ends in a whole plane can have very different values.", "The cut breaks 4.5 Hg–Te (2.84 Å), 2.3 Ag–Te (2.76 Å) and 2.3 Cu–Te (2.55 Å) bonds per nm², for the two new faces together.", "The slab's two sides differ, so its energy and stress are their means, and any pair of numbers is in the order of the terminations.", "The slab is bare and stoichiometric. A learned potential (PET-OMat) chose its cut and starting positions, from which r²SCAN+rVV10 relaxed it, with its middle held. A reconstruction may have been missed, and no other thickness was tried.", "The values leave out spin–orbit coupling.", "The remaining notes are on the crystal's structure and ground state.", "r²SCAN+rVV10 puts Cu's and Ag's filled d levels too high, so such a compound's gap is typically 0.6 to 1.1 eV too narrow, and can close."], "caution": "Some of these results are doubtful; see the notes after them.", "values": {"mean_surface_energy_J_per_m2": 0.42, "work_function_eV": null, "mean_tensile_surface_stress_averaged_over_directions_N_per_m": 0.0, "outer_atoms_move_out_from_slab_middle_A": [{"Hg": -1.29}, {"Hg": -1.23}]}, "structure": {"cell": {"a": 6.367, "c": 12.411}, "sites": [["Ag", "2a", 0, 0, 0], ["Cu", "2b", 0, 0, 0.5], ["Hg", "2c", 0, 0.5, 0.25], ["Sn", "2d", 0, 0.5, 0.75], ["Te", "8g", 0.2331, 0.2397, 0.6133]], "relaxed_in": "r²SCAN+rVV10", "starting_structure": "a calculated one from the Open Quantum Materials Database", "slab": {"atoms": 48, "thickness_A": 17.0, "surface_cell": {"a": 7.67, "b": 11.83, "gamma": 101.6}}}, "ground_state": {"method": "r²SCAN+rVV10", "program": "dft", "energy_above_hull_meV_per_atom": 10, "magnetic_order": "none"}, "notes_on_the_results": {"notes": ["The crystal has next to no gap, but the slab has one of 0.33 eV, and its Fermi level is taken at the middle of that. So its levels are unreliable, and aren't given as values.", "Relaxing moves Hg atoms by up to 1.4 Å, so the values are of a face that has rearranged, and may no longer end as it was cut.", "Another cut of this face gives 0.48 J/m², as the mean of its two sides.", "Another cut of this face gives 0.51 J/m², as the mean of its two sides."]}, "run_times": {"this_property": ["The learned potential PET-OMat, first guess at the structure, which DFT may not use (8 atoms): 8 s on 4 vCPUs (AMD EPYC).", "The learned potential PET-OMat, screening and relaxations of candidate slabs, 3 runs (at most 112 atoms): from 68 s (1 face) to 3.8 min (14 faces) on 16 vCPUs, summing to 6.3 min.", "r²SCAN+rVV10 relaxation in a fixed cell, 7 runs (cell with vacuum): from 79 s (24 atoms, 20 k-points, 5 steps) to 8.9 min (48 atoms, 20 k-points, 12 steps) on 16 vCPUs (AMD EPYC), summing to 31 min.", "r²SCAN+rVV10 single point, 12 runs: from 52 s (8 atoms, 864 k-points) to 4.1 min (48 atoms, 40 k-points, cell with vacuum) on 16 vCPUs (AMD EPYC), summing to 30 min.", "r²SCAN+rVV10 single point with band energies, 4 runs (cell with vacuum): from 2.7 min (24 atoms, 72 k-points, bands at 20 k-points) to 5.4 min (48 atoms, 45 k-points, bands at 17 k-points) on 16 vCPUs (AMD EPYC), summing to 18 min.", "Together these used 23 vCPU-hours.", "These runs were for 7 cuts of its faces together."]}}